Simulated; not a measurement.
{"formula": "Rb4FeSbCl12", "space_group": "P4/mmm", "property": "Mössbauer parameters", "of": {"nucleus": "121Sb"}, "method": {"name": "r²SCAN+rVV10", "program": "dft", "known_error": "In our tests its isomer shifts missed 16 measured ones by 0.5 mm/s on average, and its quadrupole couplings missed 83 measured ones of various elements, three of them Sb's, by 10% in the median."}, "notes": ["The parameters are for atoms at rest. Velocities are for the γ ray of 37.13 keV. They are calculated without the U, on the structure and in the magnetic order that r²SCAN+U+rVV10 gave. The coupling is eQVzz, for the ground level's tabulated quadrupole moment Q of −543 mb (Stone, IAEA, INDC(NDS)-0833, 2021).", "The hyperfine field rests on the calculated magnetic order, leaves out its orbital and dipolar parts, and isn't given as a value. At Sb in Pd₂MnSb it was 15% too large (Phys. Rev. C 13, OSTI 7362589).", "The isomer shift is against InSb, from the density at the nucleus by a straight line that is fitted to the measured shifts of 16 sites. In our tests that line put InSb itself at +0.47 mm/s, and not at zero. How well it ranks similar crystals hasn't been tested.", "Spin–orbit coupling is left out, which can move the gradients at and beside Sb. In our tests it moved some heavy elements' by next to nothing, and Bi's in Bi₂Se₃ by over half.", "The gradients are those of the magnetic state, whose order, uneven filling of the orbitals or slight distortion can give a site a gradient or an asymmetry that the structure's symmetry forbids.", "The remaining notes are on the crystal's structure and ground state.", "In our tests on five chlorides and bromides, the gap in r²SCAN with a U was up to 1.5 eV too narrow.", "r²SCAN+U+rVV10 can choose the wrong magnetic order, or give one to a crystal that really has none."], "structure": {"cell": {"a": 7.035, "c": 9.914}, "sites": [["Rb", "4i", 0, 0.5, 0.2233], ["Fe", "1a", 0, 0, 0], ["Sb", "1d", 0.5, 0.5, 0.5], ["Cl", "2g", 0, 0, 0.2434], ["Cl", "2h", 0.5, 0.5, 0.2589], ["Cl", "4j", 0.2409, 0.2409, 0], ["Cl", "4k", 0.2596, 0.2596, 0.5]], "relaxed_in": "r²SCAN+U+rVV10 (U = 2.5 eV on Fe)", "starting_structure": "a calculated one from the Materials Project"}, "values": {"sites": {"Sb": {"isomer_shift_mm_per_s": 4.5, "quadrupole_coupling_mm_per_s": 0.21, "Vzz_1e21_V_per_m2": -0.47, "asymmetry": 0, "Vzz_axis": "along c (towards a neighbouring Cl)", "contact_hyperfine_field_T": null}}}, "ground_state": {"method": "r²SCAN+U+rVV10", "program": "dft", "energy_above_hull_meV_per_atom": 0, "magnetic_order": "antiferromagnetic"}, "notes_on_the_results": {"notes": ["At Sb the calculation gives a contact hyperfine field of zero.", "By Löwdin's projections, Sb's valence shell holds 1.27 s and 2.20 p electrons, of which the p orbital along the axis of Vzz holds 0.74 electrons, and the two across it 0.73 each on average. These counts move charge from anions to cations, so they compare only between sites with like neighbours, and to about 0.03 electron. In our tests an imbalance of under 0.2 electron followed the gradient poorly. In a few test crystals an s electron was worth about −19 mm/s of shift, and a p electron +1."]}, "run_times": {"this_property": ["r²SCAN+rVV10 single point, 2 runs (36 atoms, spin-polarised): 8 s (16 k-points) and 30 s (75 k-points) on 16 vCPUs.", "r²SCAN+rVV10 single point with electric field gradients (36 atoms, 75 k-points, spin-polarised): 34 s on 16 vCPUs (AMD EPYC).", "r²SCAN+rVV10 single point (36 atoms, 75 k-points, spin-polarised): 89 s on 16 vCPUs (Intel Xeon).", "Together these used 43 vCPU-minutes."]}}